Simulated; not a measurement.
{"formula": "C12H17ClN2OS", "space_group": "P-1", "property": "refractive index and optical absorption", "method": {"name": "r²SCAN+rVV10 by independent particles, moved to HSE06's gap, without excitons, local fields, phonons or spin–orbit coupling", "program": "dft", "known_error": "In our tests on three crystals of molecules or rare-gas atoms the refractive index was 6 to 9% too high, partly because their relaxed cells are denser than the measured ones."}, "notes": ["Local fields, which are strong in a molecule or a molecular ion, would lower the index most along its bonds, and can halve the birefringence, though they hardly changed a carbonate's.", "The onsets rest on HSE06's gap, which is too narrow in such crystals, and leave out excitons, which lower a real edge and so take back much of that error, or reverse it. In our two tests, that gap lay 0.3 and 0.4 eV above the measured edge of absorption.", "Coordinates of k are in the reciprocal axes of the conventional cell.", "The remaining notes are on the crystal's structure and ground state.", "In a crystal of molecules, the gap in r²SCAN+rVV10 was typically 35 to 45% narrower than by G₀W₀ in our tests."], "structure": {"cell": {"a": 6.782, "b": 7.869, "c": 12.895, "alpha": 73.83, "beta": 85.57, "gamma": 71.75}, "sites": [["C", "2i", 0.1004, 0.2373, 0.4629], ["C", "2i", 0.0936, 0.4654, 0.7105], ["C", "2i", 0.2315, 0.9579, 0.7497], ["C", "2i", 0.2789, 0.3072, 0.4117], ["C", "2i", 0.2512, 0.0944, 0.0485], ["C", "2i", 0.2444, 0.0047, 0.8534], ["C", "2i", 0.2424, 0.1828, 0.8544], ["C", "2i", 0.2464, 0.229, 0.9514], ["C", "2i", 0.2548, 0.8723, 0.9515], ["C", "2i", 0.2587, 0.9159, 0.0484], ["C", "2i", 0.2724, 0.348, 0.2898], ["C", "2i", 0.2555, 0.4167, 0.9512], ["H", "2i", 0.0846, 0.2336, 0.5481], ["H", "2i", 0.1199, 0.6155, 0.1887], ["H", "2i", 0.1204, 0.099, 0.454], ["H", "2i", 0.0795, 0.0345, 0.7108], ["H", "2i", 0.1167, 0.5277, 0.9145], ["H", "2i", 0.278, 0.4319, 0.4337], ["H", "2i", 0.2569, 0.1261, 0.1246], ["H", "2i", 0.2581, 0.7332, 0.9534], ["H", "2i", 0.282, 0.8184, 0.2065], ["H", "2i", 0.2708, 0.2244, 0.2669], ["H", "2i", 0.2498, 0.8104, 0.7646], ["H", "2i", 0.2709, 0.4236, 0.0335], ["H", "2i", 0.3501, -0.0075, 0.6927], ["H", "2i", 0.4074, 0.3881, 0.2536], ["H", "2i", 0.4236, 0.1995, 0.4434], ["H", "2i", 0.3894, 0.445, 0.9051], ["H", "2i", 0.3822, 0.2842, 0.708], ["O", "2i", 0.2722, 0.778, 0.1407], ["N", "2i", 0.0912, 0.5046, 0.2443], ["N", "2i", 0.2502, 0.315, 0.7537], ["S", "2i", 0.155, 0.6154, 0.5954], ["Cl", "2i", 0.3225, 0.8348, 0.3544]], "relaxed_in": "r²SCAN+rVV10", "starting_structure": "a measured one from the Crystallography Open Database"}, "values": {"refractive_index_at_long_wavelengths": 1.75, "electronic_permittivity": 3.07, "refractive_index_at_589_nm": 1.79, "refractive_index_at_589_nm_by_polarisation": {"at 4° from a": 1.69, "at 37° from b": 1.77, "at 49° from c": 1.91}, "birefringence_at_long_wavelengths": 0.199, "birefringence_at_589_nm": 0.227, "abbe_number": 27, "onset_of_direct_absorption_at_1_per_μm_eV": 4.51, "onset_above_band_gap_eV": 0.03, "onset_of_direct_absorption_at_10_per_μm_eV": 4.53, "direct_absorption_at_589_nm_per_μm": 0, "efficiency_of_an_ideal_solar_cell_0.5_μm_thick_by_direct_absorption_percent": 0.0}, "ground_state": {"method": "r²SCAN+rVV10", "program": "dft", "energy_above_hull_meV_per_atom": 142, "magnetic_order": "none"}, "notes_on_the_results": {"notes": ["Every transition is moved up by 0.82 eV, which makes the least direct gap 4.51 eV, as in HSE06. The band gap in HSE06 is 4.47 eV, and without phonons nothing is absorbed between the two.", "The transition across r²SCAN+rVV10's least direct gap, at the zone-boundary point k = (0, 0.5, 0), is forbidden or nearly so: its Kane energy 2|p|²/m is under 0.01 eV. The first transition at that point whose mean Kane energy is 1 eV or more lies 0.33 eV higher. But absorption is strong just above that gap, so the transition across the least direct gap doesn't describe the edge.", "Some polarisation reaches 1 per μm at 4.51 eV, and at 5.00 eV all of them do, a spread of 0.50 eV. The first polarisation lies at 50° from c and the last at 35° from a, 70° apart. In between, the strongest absorption falls back to 0.02 per μm, at 4.77 eV.", "Up to 12 eV, the mean ε₂, smoothed by 0.1 eV, has peaks of 0.86 at 4.6 eV, 2.3 at 5.1 eV, 3.4 at 5.8 eV and 1.8 at 8.9 eV."]}, "run_times": {"this_property": ["HSE06 single point with band energies (68 atoms, 12 k-points, bands at 7 k-points): 18 s on 32 vCPUs (AMD EPYC).", "r²SCAN+rVV10 single point with independent-particle optics (68 atoms, 32 k-points, 8-point k-mesh for the optics, 251 bands, k·p interpolation between the k-points): 34 s on 16 vCPUs (AMD EPYC).", "r²SCAN+rVV10 single point with independent-particle optics (68 atoms, 32 k-points, 1 k-point for the optics, 100 empty bands): 1.8 min on 16 vCPUs (Intel Xeon).", "Together these used 48 vCPU-minutes."]}}